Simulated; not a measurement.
{"formula": "Zr3CuO", "space_group": "Cmcm", "property": "relaxed structure and formation energy", "method": {"name": "r²SCAN", "program": "dft", "known_error": "On compounds other than oxides and halides in our tests, it missed measured formation enthalpies by 0.06 eV per atom and volumes by 1.6% on average. Its competing phases and elements may have used one too. Put on one zero, their energies agreed within 0.13 meV per atom in nine of ten, but about one magnetic run in fifty ended in another state."}, "notes": ["A learned potential took the relaxation's first steps, and DFT finished it. No distortion of lower symmetry was looked for, except any that an order of spins or orbitals brings, so the crystal may be unstable against one.", "The hull is built from a list of measured and predicted phases of these elements, in the same method. Most of those were relaxed by a learned potential and then loosely by DFT, which in a few left the potential's cell as it was.", "In our tests the cohesive energies of 22 transition metals missed by 0.4 eV per atom on average, and a compound carries its elements' errors in proportion.", "The states at the Fermi level are averaged over about 0.1 eV.", "A label such as Zr1 counts that element's sites, in the structure's order.", "The formation energy is relative to ω-Zr (lower in r²SCAN than its usual form), fcc Cu and O₂ molecules.", "Our list of phases has no other structure of this formula, so none was compared.", "r²SCAN binds monovalent Cu in oxides too weakly against divalent Cu and the metal, by about 0.1 eV for each Cu atom in our test against measurement. So it makes Cu₂O unstable against CuO and Cu, though the real one is stable."], "values": {"formation_energy_eV_per_atom": -1.276, "energy_above_hull_meV_per_atom": 8, "cohesive_energy_eV_per_atom": 6.04, "band_gap_eV": 0.0, "states_at_fermi_level_per_eV_per_atom": 0.74, "unenhanced_sommerfeld_coefficient_mJ_per_K2_per_mol_of_atoms": 1.74, "density_g_per_cm3": 7.14, "volume_Å3_per_atom": 16.43, "magnetic_order": "none", "dimensions_of_bonding": 3, "is_polar": false, "nearest_neighbours_Å": {"Zr–O": 2.28, "Zr–Cu": 2.71}, "neighbours": {"Zr1": "2 O at 2.30 Å (147° apart), 2 Cu at 2.71 Å and 10 Zr (4 at 3.20, 4 at 3.26 and 2 at 3.37 Å)", "Zr2": "2 O at 2.28 Å (95° apart), 3 Cu (2 at 2.74 and 1 at 2.99 Å) and 10 Zr at 3.06 to 3.45 Å", "Cu": "8 Zr (2 at 2.71, 4 at 2.74 and 2 at 2.99 Å)", "O": "6 Zr (4 at 2.28 and 2 at 2.30 Å) [OZr₆ octahedron, angles 85 to 95°]"}, "shortest_distances_of_other_pairs_Å": {"Cu–Cu": 3.37}, "lowest_mixture_of_other_formulas": [{"formula": "Zr4Cu2O", "space_group": "Fd-3m", "share_of_atoms": 0.7, "formation_energy_eV_per_atom": -0.984, "structure_is_by_analogy": true}, {"formula": "Zr2O", "space_group": "P-31m", "share_of_atoms": 0.3, "formation_energy_eV_per_atom": -1.985, "structure_is_from": "OQMD"}], "energy_above_that_mixture_meV_per_atom": 8}, "structure": {"cell": {"a": 3.366, "b": 11.081, "c": 8.811}, "sites": [["Zr", "4c", 0, 0.059, 0.25], ["Zr", "8f", 0, 0.3686, 0.054], ["Cu", "4c", 0, 0.751, 0.25], ["O", "4a", 0, 0, 0]], "relaxed_in": "r²SCAN", "before_relaxation": {"source": "a calculated one from the Alexandria database", "space_group": "Cmcm", "cell": {"a": 3.391, "b": 11.096, "c": 8.887}, "sites": [["Zr", "4c", 0, 0.0575, 0.25], ["Zr", "8f", 0, 0.3681, 0.0534], ["Cu", "4c", 0, 0.7516, 0.25], ["O", "4a", 0, 0, 0]]}}, "notes_on_the_results": {"notes": ["The relaxed crystal is itself among the listed phases, one from Alexandria.", "No lower state came from starting with parallel or opposed spins."]}, "run_times": {"relaxation_and_ground_state": ["The learned potential PET-MAD, first guess at the structure, which DFT may not use (10 atoms): 10 s on 4 vCPUs (Intel Xeon).", "r²SCAN single point, 11 runs: from 6 s (10 atoms, 192 k-points, light settings) to 1.9 min (20 atoms, 96 k-points, spin-polarised, light settings) on 4 vCPUs, summing to 6.0 min.", "r²SCAN relaxation (10 atoms, 288 k-points, 6 steps): 20 s on 4 vCPUs (AMD EPYC 9R45).", "r²SCAN single point with band energies (10 atoms, 288 k-points, bands at 238 k-points): 3 s on one H100 GPU.", "Together these used 26 vCPU-minutes and 3 s of an H100."]}}